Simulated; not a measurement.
{"subject": "Diffusion of one W adatom on monolayer MoTe₂", "series": ["Adatoms on monolayer MoTe₂, in which the adatom changes", "W adatoms on free-standing monolayers, in which the monolayer changes"], "substrate": "The cell has Mo₁₆Te₃₂ and one adatom, in 14.16 × 14.16 Å at 60°, and is 19.1 Å high. The sheet is free-standing, with no atom held, and its unstrained r²SCAN+rVV10 lattice constant is 3.540 Å. The clean slab was relaxed in each semilocal method, also from one random shake, which found nothing lower by over 0.02 eV.", "method": {"r²SCAN+rVV10": "Plane-wave PAW in the DFT code, with a cutoff of 450 eV (the middle of a smooth one), 2 × 2 k-points centred on Γ, Gaussian smearing of 0.01 eV extrapolated to zero, and a dipole correction. Spin is collinear, with a free moment. Each site and saddle is converged to 0.03 eV/Å on DFT's own forces, and each saddle's DFT curvature along its path is negative or nearly zero, unless a doubt says otherwise. Forces had an SCF tolerance of 1e-6 eV an atom, which is looser than the default. Each energy had the default, and the program's search for lower electronic states.", "rev-vdW-DF2": "Converged in the same way at its own lattice constant (-0.0%), with a cutoff of 420 eV. Its points began at r²SCAN+rVV10's, and it had no search of its own for other sites or paths.", "PBEsol": "Converged in the same way at its own lattice constant (-1.4%), with a cutoff of 420 eV. Its points began at r²SCAN+rVV10's, and it had no search of its own for other sites or paths.", "HSE06+D3(BJ)": "Single points on r²SCAN+rVV10's structures, at 420 eV, with the search for lower electronic states. D3 has its published weights, under which its coefficients can jump along a path, so the barriers are HSE06's without it. Only each route's highest saddle was repeated.", "search": "The learned potential PET-MAD-S v1.6.0 and then PET-OMAD-S v1.0.0 and then PET-OMat-S v1.0.0, corrected to this case's 26 r²SCAN+rVV10 points, proposed the structures. From 8 unlike places it found 2 sites and traced 2 paths between sites. Exchange with the surface's atoms isn't covered. Every energy here is DFT's, but which sites a saddle joins, and the stability of each point in other directions, rest on that corrected potential.", "left_out": "The energies have no zero-point or thermal part, and no spin–orbit coupling. The cell is neutral, and the surface has no defects but those named."}, "known_errors": ["Against 87 measured barriers on flat faces, mostly of metals, r²SCAN+rVV10's median error is 26% (0.08 eV), more often too high than too low, which misses our mark of 20%. Between cases that share an adatom or a substrate and differ by over 0.1 eV, it has the right order in 169 of 186 pairs, with a mean error of 47% of the mean difference. The measurements have errors too, and those of different laboratories sometimes differ severalfold. Only 9 of them aren't on metals (Ge(001), Si(001), TiO2(110), graphene), and there the median error is 31% (0.09 eV), or 26% in PBEsol.", "Against 26 measured adsorption energies of metal atoms, nearly all on metals, r²SCAN+rVV10's median error is 26% (0.53 eV; always guessing the measured median gives 15%), and it binds too strongly in 21. That misses our mark of 10%.", "A harder search from other starts, begun on another potential, was made for 10 random cases of this sort. It changed 1 of 8 barriers by over 0.03 eV (+0.03 eV), and 1 more had a value in only one of the searches. Rearranged structures are only met by chance, and it met one over 0.1 eV below the usual search's lowest in none of those cases. In one its lowest site was 0.4 eV (15%) higher.", "In 5 random cases on sheets, a wider cell changed barriers by a mean of 0.01 eV (2% of their mean size) and at most 0.02 eV, and adsorption energies by a mean of 0.03 eV (1% of their mean size) and at most 0.08 eV. In 1 case the larger cell gave no barrier."], "meanings": "An adsorption energy is from the clean slab and the free atom, and is negative where the atom binds. A barrier for hopping is the highest saddle on the lowest route that was found from the adatom's lowest site to a copy of it, less that site's energy. A structure counts as rearranged, and not as a site, if an atom of the slab has left its place, or if the adatom lies over 2 Å below where it would touch the slab from above (by covalent radii).", "doubts": ["Some of these results are doubtful; see the notes after them."], "energies_eV": {"barrier for hopping, in the easiest direction": {"r²SCAN+rVV10": 0.4, "HSE06": 0.309}, "adsorption energy": {"r²SCAN+rVV10": -1.641, "HSE06+D3(BJ)": -1.903}, "adsorption energy in the rearranged structure": {"r²SCAN+rVV10": -4.987}}, "agreement_between_methods": ["The barrier for hopping spans 0.235 eV among these 4 methods, or 56% of their mean size.", "The adsorption energy spans 0.322 eV among these 4 methods, or 18% of their mean size.", "They agree on the sign of each energy that more than one of them gives."], "routes_in_r²SCAN+rVV10": {"barrier for hopping, in the easiest direction": "Routes of this height span the whole plane. On the corrected potential one of them has 2 moves, of 2.1 and 2.1 Å, and advances by (-3.5, 0.0) Å."}, "sites_and_saddles_in_r²SCAN+rVV10": {"lowest site": {"place": "the site above Mo", "nearest_neighbours_A": "3 Te at 2.70, 1 Mo at 3.38", "height_over_the_clean_slab's_outermost_atom_A": 1.67, "most_displaced_atom_of_the_slab": "Te, by 0.13 Å", "adatom's_Bader_charge_e": 0.29, "adatom's_Hirshfeld_moment_muB": 4.08, "cell's_moment_muB": 6.0, "highest_filled_and_lowest_empty_level_at_the_sampled_k_points_from_the_vacuum_eV": {"r²SCAN+rVV10": [-4.67, -3.93], "HSE06+D3(BJ)": [-4.65, -3.71]}, "atoms_around_the_adatom_A": "W 0.00 0.00 0.00; Te 0.00 -2.16 -1.62; Te 1.87 1.08 -1.62; Te -1.87 1.08 -1.62; Mo 0.00 0.00 -3.38; Te -3.56 -2.06 -1.66; Te 3.56 -2.06 -1.66; Te 0.00 4.12 -1.66"}, "saddle of the hop": {"energy_over_the_lowest_site_eV": 0.4, "place": "0.9 Å from a hexagon's centre", "nearest_neighbours_A": "2 Te at 2.82", "height_over_the_clean_slab's_outermost_atom_A": 2.16, "most_displaced_atom_of_the_slab": "Te, by 0.04 Å", "adatom's_Bader_charge_e": 0.22, "adatom's_Hirshfeld_moment_muB": 4.78, "cell's_moment_muB": 6.0, "highest_filled_and_lowest_empty_level_at_the_sampled_k_points_from_the_vacuum_eV": {"r²SCAN+rVV10": [-4.49, -3.76], "HSE06+D3(BJ)": [-4.56, -3.55]}, "adatom's_rough_share_of_the_motion_along_the_path": 0.95, "atoms_around_the_adatom_A": "W 0.00 0.00 0.00; Te -1.80 -0.11 -2.16; Te 1.81 -0.11 -2.16; Te 0.00 2.93 -2.14; Te 0.00 -3.19 -2.14; Mo 0.00 -1.14 -3.94"}, "other site 1": {"energy_over_the_lowest_site_eV": 0.239, "place": "a hexagon's centre", "nearest_neighbours_A": "3 Te at 2.84", "height_over_the_clean_slab's_outermost_atom_A": 1.98, "most_displaced_atom_of_the_slab": "Te, by 0.04 Å", "adatom's_Bader_charge_e": 0.26, "adatom's_Hirshfeld_moment_muB": 4.5, "cell's_moment_muB": 6.0, "highest_filled_and_lowest_empty_level_at_the_sampled_k_points_from_the_vacuum_eV": {"r²SCAN+rVV10": [-4.65, -3.75]}, "atoms_around_the_adatom_A": "W 0.00 0.00 0.00; Te 1.79 -1.03 -1.95; Te 0.00 2.07 -1.95; Te -1.79 -1.03 -1.95; Mo 1.77 1.02 -3.75; Mo 0.00 -2.05 -3.75; Mo -1.77 1.02 -3.75"}, "rearranged structure": {"energy_over_the_lowest_site_eV": -3.346, "place": "beneath the surface", "nearest_neighbours_A": "1 Mo at 2.50, 2 Mo at 2.54, 2 Te at 2.71, 2 Te at 2.72, 2 Te at 2.77", "height_over_the_clean_slab's_outermost_atom_A": -1.79, "most_displaced_atom_of_the_slab": "Mo, by 0.54 Å", "adatom's_Bader_charge_e": 0.54, "adatom's_Hirshfeld_moment_muB": 0.2, "cell's_moment_muB": 2.0, "highest_filled_and_lowest_empty_level_at_the_sampled_k_points_from_the_vacuum_eV": {"r²SCAN+rVV10": [-4.12, -3.98]}, "atoms_around_the_adatom_A": "W 0.00 0.00 0.00; Mo -2.17 1.25 0.00; Mo 0.04 -2.54 0.00; Mo 2.22 1.23 0.00; Te -1.72 -1.13 -1.77; Te -1.72 -1.13 1.77; Te 0.12 2.06 -1.77; Te 0.12 2.06 1.77; Te 1.86 -1.07 -1.75; Te 1.86 -1.07 1.75; Mo -3.54 -2.12 0.00; Mo 0.07 4.13 0.00"}}, "clean_surface": {"band_edges_on_a_Γ_centred_3x3_mesh_from_the_vacuum_eV": {"r²SCAN+rVV10": [-5.07, -3.9], "HSE06+D3(BJ)": [-5.21, -3.7]}, "the_same_at_the_k_points_of_the_adatom's_runs,_which_can_miss_the_edges": {"r²SCAN+rVV10": [-5.17, -3.78], "HSE06+D3(BJ)": [-5.31, -3.57]}}, "free_atom": {"moment_muB": {"r²SCAN+rVV10": 6.0, "rev-vdW-DF2": 6.0, "PBEsol": 6.0, "HSE06+D3(BJ)": 6.0}, "note": "Each is that method's lowest state, while the real atom has 4 unpaired electrons (by ASE's table)."}, "notes_on_the_results": {"doubts": ["The search met a structure in which the atom has gone beneath the surface, or displaced or reacted with its atoms, and which is 3.35 eV lower in r²SCAN+rVV10. So any barriers are those of a metastable adatom, and the barrier to that structure, which wasn't calculated, may be lower.", "In r²SCAN+rVV10 a path between sites that is lower than the hop leads down into a rearranged structure, on the corrected potential. It wasn't counted as a hop, so the atom may well sink or react before it hops, and no rates are given."]}, "run_times": ["r²SCAN+rVV10 scan of a sheet's lattice constant in the DFT code (3 atoms): 17 s on 8 vCPUs (AMD EPYC).", "r²SCAN+rVV10 relaxation of a clean slab (48 atoms): 219 s on 16 vCPUs (AMD EPYC).", "search for sites and paths on the learned potential PET-MAD-S v1.6.0 (49 atoms): 102 s on 8 vCPUs (Intel Xeon).", "r²SCAN+rVV10 single points that steer the search in the DFT code, 3 runs (49 atoms): 252 to 611 s each on 16 vCPUs (Intel Xeon, Intel Xeon 6975P-C).", "search for sites and paths on the learned potential PET-OMAD-S v1.0.0, corrected to the DFT points so far, 2 runs (49 atoms): 136 to 167 s each on 8 vCPUs (AMD EPYC, Intel Xeon).", "r²SCAN+rVV10 points that settle a minimum, and its search for lower states, in the DFT code, 3 runs (49 atoms): 373 to 1,359 s each on 16 vCPUs (AMD EPYC, Intel Xeon).", "r²SCAN+rVV10 points that settle a saddle, and its search for lower states, in the DFT code (49 atoms): 676 s on 16 vCPUs (AMD EPYC).", "search for sites and paths on the learned potential PET-OMat-S v1.0.0, corrected to the DFT points so far, 2 runs (49 atoms): 71 to 80 s each on 8 vCPUs (AMD EPYC).", "r²SCAN+rVV10 single point of a clean slab, with the search for lower states, in the DFT code (48 atoms): 441 s on 16 vCPUs (Intel Xeon).", "r²SCAN+rVV10 states of a free atom in the DFT code (1 atoms): 31 s on 8 vCPUs (AMD EPYC).", "r²SCAN+rVV10 single point of a clean slab, for its band edges, in the DFT code (48 atoms): 10 s on 32 vCPUs (Intel Xeon).", "r²SCAN+rVV10 single points for the adatom's vibrations in the DFT code, 2 runs (49 atoms): 550 s each on 16 vCPUs (Intel Xeon).", "rev-vdW-DF2 scan of a sheet's lattice constant in the DFT code (3 atoms): 22 s on 8 vCPUs (AMD EPYC).", "rev-vdW-DF2 relaxation of a clean slab, 2 runs (48 atoms): 20 to 241 s each on 16 vCPUs (Intel Xeon 6975P-C, Intel Xeon Platinum 8488C).", "rev-vdW-DF2 single point of a clean slab, with the search for lower states, in the DFT code (48 atoms): 79 s on 16 vCPUs (AMD EPYC).", "rev-vdW-DF2 states of a free atom in the DFT code (1 atoms): 30 s on 8 vCPUs (AMD EPYC).", "rev-vdW-DF2 points that settle a minimum, and its search for lower states, in the DFT code, 2 runs (49 atoms): 154 to 285 s each on 16 vCPUs (AMD EPYC, Intel Xeon).", "rev-vdW-DF2 points that settle a saddle, and its search for lower states, in the DFT code (49 atoms): 523 s on 16 vCPUs (Intel Xeon).", "PBEsol scan of a sheet's lattice constant in the DFT code (3 atoms): 17 s on 8 vCPUs (AMD EPYC).", "PBEsol relaxation of a clean slab, 2 runs (48 atoms): 15 to 191 s each on 16 vCPUs (AMD EPYC, Intel Xeon).", "PBEsol single point of a clean slab, with the search for lower states, in the DFT code (48 atoms): 82 s on 16 vCPUs (Intel Xeon).", "PBEsol states of a free atom in the DFT code (1 atoms): 13 s on 8 vCPUs (AMD EPYC).", "PBEsol points that settle a minimum, and its search for lower states, in the DFT code, 2 runs (49 atoms): 292 to 428 s each on 16 vCPUs (Intel Xeon).", "PBEsol points that settle a saddle, and its search for lower states, in the DFT code (49 atoms): 301 s on 16 vCPUs (AMD EPYC).", "HSE06+D3(BJ) single point of a clean slab, with the search for lower states, in the DFT code (48 atoms): 46 s on one H100.", "HSE06+D3(BJ) states of a free atom in the DFT code (1 atoms): 27 s on 8 vCPUs (AMD EPYC).", "HSE06+D3(BJ) single point of a clean slab, for its band edges, in the DFT code (48 atoms): 9 s on one H100.", "HSE06+D3(BJ) single points, with the search for lower states, in the DFT code (49 atoms): 137 s on one H100."]}